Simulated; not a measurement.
{"formula": "Ba4BiSbAt2", "space_group": "P2/m", "property": "electric field gradients and quadrupole couplings", "method": {"name": "r²SCAN+rVV10", "program": "dft", "known_error": "In our tests on 74 crystals, 83 quadrupole couplings of various elements lay typically 10% from the measured ones, and within 25% four times in five, though small ones can be far off."}, "notes": ["The gradients are for atoms at rest. Vzz is the tensor's principal value of largest size. A coupling is the size of eQVzz/h, for the isotope's tabulated quadrupole moment Q (Stone, IAEA, INDC(NDS)-0833, 2021, and for Bi arXiv:2503.19488). A site's number counts its element's sites in the structure's order. The gradients are calculated with harder PAW data than usual, which can change the gradients at elements other than Bi by about a tenth.", "Spin–orbit coupling is left out, which can move the gradients at and beside Bi, Sb and At. In our tests it moved some heavy elements' by next to nothing, and Bi's in Bi₂Se₃ by over half.", "The remaining notes are on the crystal's structure and ground state.", "Nearly all the compounds of At from which the hull is built are copies of like elements' compounds, so a missing competing phase is likelier than usual.", "Spin–orbit coupling, left out unless a result names it, is strong in At. In our r²SCAN tests it raised four astatides' formation energies by 0.2 eV per At atom, lowered KAtF₄'s by as much, and narrowed the astatides' gaps by up to 0.9 eV.", "The ground state's two gaps alone don't show whether spin–orbit coupling has inverted the bands.", "Without spin–orbit coupling, the gap in r²SCAN+rVV10 of a compound of Pb, Bi or Po can be far wider than the real one, as it is in PbTe and Bi₂Te₃.", "With spin–orbit coupling a gap in r²SCAN+rVV10 is usually too narrow, unless the bands are inverted, so it needn't be nearer the real one than the gap without."], "values": {"sites": {"Ba1": {"Vzz_1e21_V_per_m2": 3.84, "asymmetry": 0.16, "isotope": "137Ba", "quadrupole_coupling_size_MHz": 21.9, "highest_NQR_line_MHz": 11.0}, "Ba2": {"Vzz_1e21_V_per_m2": 3.73, "asymmetry": 0.17, "isotope": "137Ba", "quadrupole_coupling_size_MHz": 21.3, "highest_NQR_line_MHz": 10.7}, "Bi": {"Vzz_1e21_V_per_m2": 11.1, "asymmetry": 0.07, "Vzz_axis": "at 58° to its shortest bond (to Ba)", "isotope": "209Bi", "quadrupole_coupling_size_MHz": 113, "highest_NQR_line_MHz": 18.8}, "Sb": {"Vzz_1e21_V_per_m2": 4.82, "asymmetry": 0.07, "isotope": "121Sb", "quadrupole_coupling_size_MHz": 63.3, "highest_NQR_line_MHz": 19.0}, "At1": {"Vzz_1e21_V_per_m2": -8.1, "asymmetry": 0.17}, "At2": {"Vzz_1e21_V_per_m2": -7.11, "asymmetry": 0.19}}}, "structure": {"cell": {"a": 8.858, "b": 5.1, "c": 8.835, "beta": 109.42}, "sites": [["Ba", "2m", 0.2144, 0, 0.7359], ["Ba", "2n", 0.2156, 0.5, 0.2408], ["Bi", "1a", 0, 0, 0], ["Sb", "1f", 0, 0.5, 0.5], ["At", "1e", 0.5, 0.5, 0], ["At", "1g", 0.5, 0, 0.5]], "relaxed_in": "r²SCAN+rVV10", "starting_structure": "a guess, made by putting other elements into another crystal's structure, with its cell estimated from like compounds, by learned potentials and a fit to DFT's volumes"}, "ground_state": {"method": "r²SCAN+rVV10", "program": "dft", "energy_above_hull_meV_per_atom": 0, "magnetic_order": "none"}, "notes_on_the_results": {"notes": ["By Löwdin's projections, Bi's p orbital along the axis of Vzz holds 1.36 electrons, and the two across it 1.33 each on average. These counts move charge from anions to cations, so they compare only between sites with like neighbours, and to about 0.03 electron. In our tests an imbalance of under 0.2 electron followed the gradient poorly."]}, "run_times": {"this_property": ["r²SCAN+rVV10 single point with electric field gradients (8 atoms, 120 k-points, 800 eV cutoff): 2.5 min on 4 vCPUs (Intel Xeon).", "r²SCAN+rVV10 single point (8 atoms, 120 k-points): 70 s on 4 vCPUs (Intel Xeon).", "Together these used 15 vCPU-minutes."]}}